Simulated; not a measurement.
{"property": "migration barrier of a dopant or an impurity", "host": "Al2O3", "host_structure": "θ-phase", "guest": "Ru", "defect": "interstitial Ru", "charge": 1, "unpaired_electrons": 1, "choice_of_charge": "A rough first look in r²SCAN tried the charges +4, +3, +2 and +1. This one was taken as the lowest of those over part of the gap. It needn't be the stable one at a given Fermi level.", "definition": "The highest point of the lowest path that was found on which the guest can travel without end in at least one direction, counted from the defect's lowest form (a form is a relaxed local minimum), at a fixed charge and spin. As for diffusion in equilibrium, the path needn't pass through that form, though a guest that starts there has to get out of it first. The guest may take a host atom's site while that atom stays beside it (within 3.3 Å for the lowest form, unless the path has a lower one, and about 4.7 Å on the way, or 0.3 Å more in the larger cell). It leaves out the energy to form the defect, and any trapping at others.", "method": "Plane-wave PAW DFT in our DFT code, on the host's r²SCAN lattice, with the supercell fixed and all atoms free. Forms were relaxed from many starts and joined by climbing-image elastic bands, in r²SCAN at 420 eV, in 100 sites with one mean-value k-point. The search then went on from its low forms and hops in 240 sites with the Γ point. In all it took 201 relaxations and 153 bands in r²SCAN. r²SCAN's barrier is from single points on the deciding structures, at 520 eV with one mean-value k-point. HSE06's adds to each of those the change from r²SCAN to HSE06 in the 100-site cell, where both relaxed the forms and the bands. HSE06 had no search of its own. The number of unpaired electrons was held, and a path on which it changes could be lower. A charged cell has a uniform background, and no correction, which would nearly cancel in a barrier. There is no zero-point, thermal, spin–orbit or added dispersion term.", "known_errors": "Against measured barriers of interstitials, r²SCAN missed 13 in covalent semiconductors, mostly silicon, by 0.11 eV on average (at worst 0.75 too low); 5 of H, Li and He in TiO₂, SnO₂ and In₂O₃ by 0.42 eV on average (at worst 1.15 too low); and 10 loosely measured ones, most in nitrides, by 0.43 eV on average (at worst 1.15 too low). HSE06 did about as well. None was of a halogen or in HfO₂, ZrO₂ or Al₂O₃, and a measured barrier can include trapping or be along a harder direction. The search can miss a lower form or path. A second one, with other random starts and twice the effort, moved 3 of 97 barriers by over 0.1 eV. VASP, on the same structures, came within 0.02 eV of 18 r²SCAN barriers of closed-shell defects in hosts with a gap, on average, and 0.11 at worst.", "migration_barrier_eV": {"r2SCAN": 0.5, "HSE06": 0.57}, "r2SCAN_barrier_is_for_travel": "along [0 1 0]", "directions": {"about": "These are r²SCAN's as relaxed, and those by extent count from form A. Directions and planes are in the conventional cell, and stand for their equivalents, which together may span more dimensions than one path does. All but the lowest had a lighter search, and so are upper bounds.", "r2SCAN_barriers_by_extent_of_travel_eV": {"along [0 1 0]": 0.55, "within the (2 0 -1) plane": 2.43, "in all three dimensions": 2.64}}, "path": {"about": "Structures and energies here are r²SCAN's as relaxed, before the final single points, and energies count from form A. A letter stands for all of a form's copies by symmetry, and a hop may be taken either way. Up to five of the lowest forms are listed, with those on the path. Other atoms than those named may lie well off their sites.", "forms": {"A": {"r2SCAN_energy_eV": 0.0, "is": "Ru between the sites. Nearest to the guest are 2 O at 1.99 Å, 2 Al at 2.33 Å and 2 O at 2.36 Å."}, "B": {"r2SCAN_energy_eV": 0.43, "is": "Ru between the sites. Nearest to the guest are 3 O at 1.96 to 2.13 Å, 1 Al at 2.29 Å and 1 O at 2.38 Å."}, "C": {"r2SCAN_energy_eV": 1.2, "is": "Ru 0.8 Å from a site of Al, with a displaced Al atom 2.2 Å from it. Nearest to the guest are 2 O at 1.93 Å, 2 O at 2.20 to 2.33 Å and 1 Al at 2.23 Å."}, "D": {"r2SCAN_energy_eV": 1.2, "is": "Ru between the sites, with a displaced Al atom 2.3 Å from it. Nearest to the guest are 6 O at 1.99 to 2.42 Å and 2 Al at 2.31 to 2.41 Å."}, "E": {"r2SCAN_energy_eV": 1.3, "is": "Ru between the sites. Nearest to the guest are 6 O at 2.01 to 2.47 Å and 3 Al at 2.31 to 2.42 Å."}}, "hops": [{"hop": 1, "between": ["A", "A"], "largest_moves": "Ru by 1.5 Å", "r2SCAN_energies_along_it_eV": [0.0, 0.22, 0.55, 0.35, 0.0], "is_the_highest": true, "its_moments_or_occupations_change_on_the_way": true}], "a_sequence_of_hops_that_repeats": [1], "at_the_highest_saddle": "Nearest to the guest are 3 O at 1.94 to 2.10 Å and 1 Al at 2.31 Å."}, "other_spins_with_energies_over_this_lowest_form": [{"unpaired_electrons": 3, "lowest_form_eV": {"r2SCAN": 0.34, "HSE06": 0.39}, "top_of_its_path_eV": {"r2SCAN": 0.45, "HSE06": 0.5}}], "r2SCAN_as_relaxed_by_sites_in_the_supercell_eV": {"100": 0.55, "240": 0.55, "100, for the larger cell's form and saddle": 0.57}, "structures": {"about": "The cells are the host's r²SCAN ones. The atoms are those within 4.5 Å of the guest, in Å from it, as r²SCAN relaxed them. The saddle needn't lie beside the lowest form.", "space_group": "C2/m (12)", "conventional_cell_ang": [[11.807, 0.0, 0.0], [0.0, 2.909, 0.0], [-1.365, 0.0, 5.451]], "supercell_ang": [[2.729, 8.728, -10.903], [2.729, -8.728, -10.903], [-13.171, 0.0, 5.451]], "lowest_form": ["Ru 0.00 0.00 0.00", "O 1.69 0.84 -0.64", "O -1.69 -0.85 0.64", "Al 1.83 0.76 1.23", "Al -1.83 -0.76 -1.23", "O -1.16 1.98 0.56", "O 1.16 -1.98 -0.56", "O 0.35 0.68 2.37", "O -0.35 -0.69 -2.37", "Al 1.71 -0.70 -1.86", "Al -1.71 0.70 1.86", "Al -1.60 2.12 -1.16", "Al 1.60 -2.12 1.16", "O -2.65 0.75 -1.47", "O 2.65 -0.75 1.47", "O -0.26 2.17 -2.35", "O 0.26 -2.17 2.35", "Al 1.63 2.27 -1.79", "Al -1.63 -2.27 1.79", "O -1.71 -0.72 3.13", "O 1.71 0.72 -3.13", "O 2.61 2.27 1.46", "O -2.61 -2.27 -1.46", "Al 0.16 -0.74 3.73", "Al -0.16 0.74 -3.74", "O 3.47 -0.74 -1.44", "O -3.47 0.74 1.44", "O 1.24 3.65 -0.60", "O -1.24 -3.65 0.60", "O -1.69 2.16 3.08", "O 1.69 -2.16 -3.08", "Al 1.62 3.66 1.11", "Al -1.62 -3.66 -1.11", "Al -1.51 3.61 1.74", "Al 1.51 -3.61 -1.74", "O 0.31 3.59 2.34", "O -0.31 -3.59 -2.34", "Al 0.17 2.16 3.73", "Al -0.17 -2.17 -3.73", "O 3.46 2.26 -1.48", "O -3.46 -2.26 1.48"], "highest_saddle": ["Ru 0.00 0.00 0.00", "O 1.81 0.14 -0.69", "O -1.45 -1.33 0.58", "O -1.34 1.51 0.57", "Al 1.93 0.13 1.26", "O 0.43 0.11 2.38", "Al -1.65 -1.34 -1.25", "Al -1.60 1.55 -1.23", "Al -1.72 0.11 1.89", "O -0.23 -1.33 -2.42", "O -0.22 1.56 -2.41", "Al 1.73 -1.39 -1.89", "O -2.57 0.12 -1.53", "Al 1.71 1.63 -1.87", "O 1.30 -2.75 -0.66", "O 1.31 3.00 -0.66", "O 2.70 -1.40 1.42", "Al 1.67 -2.78 1.06", "O 2.70 1.65 1.42", "O 0.35 -2.75 2.29", "Al 1.68 3.03 1.06", "O 1.78 0.11 -3.17", "Al -1.51 -2.83 1.72", "O -3.44 0.12 1.40", "O -1.65 -1.32 3.09", "O 0.36 2.98 2.29", "Al -0.08 0.12 -3.79", "Al -1.48 3.04 1.72", "O -1.65 1.56 3.08", "Al 0.24 -1.33 3.70", "Al 0.24 1.56 3.70", "O -2.50 -2.82 -1.48", "O 3.53 -1.39 -1.51", "O 3.53 1.63 -1.52", "O -2.49 3.03 -1.46", "O -1.15 -4.23 0.55"]}, "warnings_in_any_run_including_those_set_aside": {"cutoff_below_recommended": "The cutoff of 420 eV is below the recommended 500 eV.", "changed_orbitals": "An atom's p, d or f electrons moved to other orbitals or atoms between two SCF runs.", "changed_spin": "The magnetic moment of an atom or the cell changed by 0.1 Bohr magnetons between two SCF runs.", "lost_moment": "At the last end point: An atom or the cell lost its initial magnetic moment.", "neb_electronic_states": "The barrier may be based on energies from two different electronic states.", "band_order_not_read": "Two electronic states cross at the path's highest point.", "neb_end_point": "The first end point is at least 0.032 eV higher than another geometry on the same side of the energy maximum, so the barrier from this end point is underestimated.", "barrier_in_doubt": "The path is highest at an end point, so it has no barrier, to the accuracy of force_tolerance."}, "run_times": ["a first look at one charge, with several r²SCAN relaxations side by side, in our DFT code (101 atoms): 289 s on 16 vCPUs (AMD EPYC).", "a stretch of the search, which is many r²SCAN relaxations and elastic bands, in our DFT code, 7 runs (101 to 241 atoms): 2,767 to 8,396 s each on 16 vCPUs (AMD EPYC).", "r²SCAN single point, in our DFT code, 6 runs (101 atoms): 14 to 25 s each on 16 vCPUs (AMD EPYC).", "r²SCAN single point, at the higher cutoff and on the finer mesh, in our DFT code, 4 runs (241 atoms): 70 to 85 s each on 16 vCPUs (AMD EPYC).", "relaxations in r²SCAN and then in HSE06, in our DFT code, 2 runs (101 atoms): 139 to 170 s each on 16 vCPUs (AMD EPYC).", "elastic bands in r²SCAN and then in HSE06, with their ends' relaxations, in our DFT code, 2 runs (101 atoms): 494 to 868 s each on 16 vCPUs (AMD EPYC).", "HSE06 single point, in our DFT code, 2 runs (101 atoms): 93 to 111 s each on 16 vCPUs (AMD EPYC)."]}